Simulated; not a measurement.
{"formula": "Sr4CaRu3O12", "space_group": "Im-3m", "property": "band gap", "method": {"name": "HSE06, without phonons or spin–orbit coupling", "program": "dft", "known_error": "In our one test on a magnet of a 4d or 5d metal HSE06's gap was about 2 eV wider than the measured one, and in 44 magnetic insulators of 3d metals it missed by 0.7 eV on average."}, "notes": ["The remaining notes are on the crystal's structure and ground state.", "Without a U, r²SCAN can turn an insulating oxide or halide with moments into a metal.", "r²SCAN can give a metal moments that are too large, or that the real one lacks, and can choose the wrong order."], "caution": "Some of these results are doubtful; see the notes after them.", "values": {"band_gap_eV": 0.62, "gap_type": null, "least_direct_gap_eV": null}, "structure": {"cell": {"a": 8.04}, "sites": [["Sr", "8c", 0.25, 0.25, 0.25], ["Ca", "2a", 0, 0, 0], ["Ru", "6b", 0, 0.5, 0.5], ["O", "12d", 0.25, 0, 0.5], ["O", "12e", 0.267, 0, 0]], "relaxed_in": "r²SCAN", "starting_structure": "a calculated one from the Alexandria database"}, "ground_state": {"method": "r²SCAN", "program": "dft", "energy_above_hull_meV_per_atom": 82, "band_gap_eV": 0.0, "magnetic_order": "antiferromagnetic", "kind_of_order_is_decided_in_this_method": false}, "notes_on_the_results": {"notes": ["Whether the gap is direct is left open, since the calculated cell, of 40 atoms, is nearly 8 copies of a smaller one, whose bands it folds together.", "HSE06 can hold up moments and open a false gap in a compound of a 4d or 5d metal that is really a metal, as many ruthenates and molybdates are.", "The structure was relaxed as a metal's, since r²SCAN leaves it no gap.", "The remaining notes are on the crystal's structure and ground state.", "The magnetic order is undecided, since the lowest states are too close to rank with confidence.", "In its magnetic order, a distortion strains the crystal by up to 0.8% and shifts atoms by up to 0.03 Å, which is averaged out in the structure that is given.", "The ground state leaves out spin–orbit coupling, which is strong on Ru, and can change or remove the moments, and with them the order and any gap."]}, "run_times": {"this_property": ["HSE06 single point with band energies, 2 runs (40 atoms, 36 k-points, bands at 5 k-points, spin-polarised): 82 s to 2.8 min each on 32 vCPUs (Intel Xeon).", "PBEsol+U single point, 6 runs (40 atoms, 8 k-points, spin-polarised): 26 to 56 s each on 4 vCPUs (Intel Xeon), summing to 4.4 min.", "PBEsol+U search for the lowest filling of the orbitals (40 atoms, 8 k-points, spin-polarised, light settings): 17 min on 4 vCPUs (Intel Xeon).", "Together these used 3.6 vCPU-hours."]}}